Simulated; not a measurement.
{"material": "amorphous Hf₀.₉Si₀.₁O₂ on InP", "family": "amorphous insulators on silicon, germanium and other cubic channels", "design": {"channel": "InP", "host": "Hf", "guest": "Si", "share": 0.1, "nitrogen": 0}, "what": "one cell of amorphous Hf₀.₉Si₀.₁O₂", "formula": "Hf30O66Si3", "method": "Quenched from the melt with the learned potential PET-MAD, which also gave the vibrations, and relaxed with its cell in r²SCAN (our DFT code). The gap with vibrations is from one snapshot, so its difference from the gap at rest is noisy. A gap is at Γ. It passes over one filled level for every 20 anions, and up to as many empty ones that are spread over fewer than ten atoms. The optical permittivity is from r²SCAN in VASP.", "check_against_measurements": {"summary": "This method failed its check, against internal photoemission from one group on 12 channels and photoemission from seven groups on silicon. Between channels, a change in the insulator's conduction edge over the channel's valence edge was 0.68 eV off (root mean square), where 0.5 was allowed and predicting no change gives 0.70. A change of insulator was 0.69 eV off for electrons, against 0.64, and 0.87 for holes, against 0.92. Without silica, both were about twice as far off as predicting no change. Against internal photoemission, the conduction edges of insulators other than silica lay 0.5 eV too low on silicon, on average, and 0.5 eV too high on germanium. Barriers for holes were 0.7 eV too high on average, and Al₂O₃'s and HfO₂'s on silicon 0.9 to 2.3 eV too high. Nine of the alloy channels weren't compared, SiGe among them. The channel's gap, which the barrier for electrons subtracts, is unchecked, as are the density, the permittivity and the bonds.", "properties": {}}, "caveats": ["By our own rule, a cell is partly crystallised if its cations' strongest Bragg peak is over half a perfect crystal's. Glassy ones have 0.15 to 0.4 of it, and some lie between.", "The hybrid's gaps of these glasses can miss those of real films by about 2 eV either way. Silica's is 9.9 eV against a measured 8.9 (Afanas'ev and Stesmans, 2000)."], "quench_ps": 13.8, "partly_crystallised": false, "density_g_cm3": 7.802, "optical_permittivity_zz": 3.633, "gap_ev": {"r2scan": 4.929, "hse06": 6.031, "dielectric_dependent_pbe0": 7.033, "dielectric_dependent_pbe0_with_vibrations": 6.776}, "cations": {"Hf": {"anions_around": 6.133, "median_bond_angstrom": 2.09}, "Si": {"anions_around": 4.0, "median_bond_angstrom": 1.627}}, "largest_force_left_ev_angstrom": 0.046, "structure_from_learned_potential": {"lattice_angstrom": [[11.139, 0.0, 0.0], [0.0, 11.139, 0.0], [0.0, 0.0, 11.139]], "sites_fractional": [["O", 0.7815, 0.9527, 0.2506], ["Hf", 0.1952, 0.0774, 0.8879], ["Hf", 0.1586, 0.1368, 0.182], ["O", 0.4902, 0.6724, 0.3545], ["O", 0.1086, 0.3414, 0.4555], ["O", 0.7911, 0.2147, 0.7337], ["O", 0.8877, 0.4226, 0.3193], ["Hf", 0.3431, 0.1294, 0.4494], ["O", 0.5313, 0.3684, 0.6115], ["O", 0.463, 0.5208, 0.7484], ["Hf", 0.246, 0.4615, 0.4701], ["O", 0.8224, 0.3045, 0.1238], ["O", 0.6123, 0.6058, 0.1348], ["O", 0.2887, 0.7729, 0.2733], ["O", 0.2266, 0.3487, 0.7547], ["Hf", 0.1975, 0.9485, 0.6335], ["O", 0.4874, 0.7752, 0.5707], ["O", 0.8257, 0.8796, 0.8046], ["Hf", 0.9676, 0.2665, 0.3728], ["O", 0.7845, 0.3739, 0.5807], ["O", 0.2659, 0.5724, 0.8699], ["Hf", 0.1362, 0.2474, 0.622], ["O", 0.6263, 0.1244, 0.2458], ["O", 0.8791, 0.9835, 0.4536], ["Hf", 0.9552, 0.4274, 0.1217], ["O", 0.1126, 0.1044, 0.7304], ["O", 0.177, 0.0955, 0.5174], ["O", 0.0628, 0.6591, 0.7847], ["Hf", 0.4073, 0.3297, 0.7624], ["O", 0.779, 0.2207, 0.3896], ["Hf", 0.3444, 0.7478, 0.4496], ["Si", 0.5126, 0.5155, 0.6098], ["O", 0.3356, 0.1857, 0.8545], ["O", 0.188, 0.6301, 0.4202], ["O", 0.559, 0.9216, 0.7662], ["O", 0.9249, 0.5938, 0.5231], ["O", 0.238, 0.7726, 0.6017], ["Hf", 0.6757, 0.8346, 0.8797], ["O", 0.9437, 0.7754, 0.2019], ["O", 0.5093, 0.1663, 0.0192], ["O", 0.6351, 0.5742, 0.556], ["Hf", 0.8527, 0.9221, 0.6357], ["Hf", 0.1153, 0.4848, 0.8052], ["O", 0.3482, 0.9416, 0.4783], ["O", 0.5292, 0.352, 0.1564], ["Hf", 0.631, 0.9767, 0.1349], ["Hf", 0.6903, 0.2948, 0.2384], ["O", 0.3293, 0.9982, 0.9895], ["Hf", 0.1896, 0.739, 0.8933], ["Si", 0.4481, 0.2919, 0.0487], ["O", 0.0067, 0.1126, 0.2874], ["Hf", 0.7757, 0.6883, 0.162], ["O", 0.5948, 0.9129, 0.4182], ["O", 0.3194, 0.4482, 0.3013], ["Hf", 0.7909, 0.5094, 0.4504], ["O", 0.6366, 0.4369, 0.341], ["O", 0.0893, 0.5435, 0.2066], ["O", 0.1808, 0.9024, 0.8209], ["O", 0.9935, 0.3585, 0.728], ["O", 0.3637, 0.0121, 0.6981], ["Hf", 0.4483, 0.5943, 0.9283], ["Hf", 0.5017, 0.5277, 0.2429], ["O", 0.5971, 0.6755, 0.8816], ["Hf", 0.647, 0.2234, 0.6212], ["O", 0.7009, 0.0432, 0.5933], ["Hf", 0.6322, 0.7415, 0.4597], ["O", 0.4566, 0.387, 0.9318], ["Hf", 0.2292, 0.4415, 0.1409], ["Hf", 0.1139, 0.7145, 0.2504], ["O", 0.7512, 0.6608, 0.3449], ["Hf", 0.3173, 0.8632, 0.1149], ["Hf", 0.0702, 0.6871, 0.5705], ["Hf", 0.5103, 0.9542, 0.5952], ["O", 0.5222, 0.1314, 0.5017], ["O", 0.0866, 0.4375, 0.9902], ["O", 0.0558, 0.8093, 0.4007], ["O", 0.375, 0.5433, 0.0978], ["Hf", 0.9648, 0.9311, 0.301], ["O", 0.7543, 0.7947, 0.5788], ["O", 0.148, 0.952, 0.1966], ["Hf", 0.4726, 0.0566, 0.8722], ["O", 0.1513, 0.5233, 0.6199], ["O", 0.3072, 0.1453, 0.2842], ["O", 0.0874, 0.3115, 0.2123], ["O", 0.3964, 0.5496, 0.5276], ["Hf", 0.7158, 0.0455, 0.398], ["O", 0.0973, 0.1348, 0.0152], ["O", 0.1606, 0.7511, 0.0667], ["O", 0.4826, 0.8976, 0.1692], ["O", 0.3113, 0.288, 0.5521], ["O", 0.5381, 0.1913, 0.7572], ["O", 0.368, 0.7591, 0.963], ["O", 0.8616, 0.5661, 0.0754], ["Si", 0.8828, 0.2958, 0.6592], ["O", 0.6241, 0.994, 0.959], ["O", 0.9564, 0.216, 0.558], ["O", 0.7201, 0.8235, 0.061], ["O", 0.3054, 0.2855, 0.0877], ["O", 0.0249, 0.866, 0.6271]]}, "structure_after_r2scan": {"lattice_angstrom": [[10.863, -0.255, 0.115], [-0.255, 11.593, -0.028], [0.115, -0.028, 10.983]], "sites_fractional": [["O", 0.7992, 0.9693, 0.2417], ["Hf", 0.1867, 0.0675, 0.8918], ["Hf", 0.163, 0.1508, 0.1842], ["O", 0.4789, 0.6675, 0.3571], ["O", 0.1249, 0.3326, 0.4656], ["O", 0.7827, 0.2289, 0.7322], ["O", 0.8903, 0.417, 0.321], ["Hf", 0.3475, 0.1207, 0.4526], ["O", 0.5516, 0.3639, 0.6091], ["O", 0.4771, 0.5094, 0.7521], ["Hf", 0.2389, 0.4757, 0.4703], ["O", 0.8079, 0.3082, 0.1239], ["O", 0.603, 0.6028, 0.123], ["O", 0.2818, 0.7713, 0.2609], ["O", 0.2331, 0.3596, 0.7485], ["Hf", 0.1903, 0.9447, 0.6331], ["O", 0.4789, 0.7779, 0.5657], ["O", 0.8258, 0.8956, 0.8121], ["Hf", 0.9703, 0.2698, 0.3809], ["O", 0.8133, 0.3858, 0.5738], ["O", 0.2718, 0.5806, 0.8643], ["Hf", 0.1445, 0.2339, 0.6309], ["O", 0.6296, 0.1197, 0.2441], ["O", 0.8865, 0.9795, 0.4547], ["Hf", 0.9459, 0.4289, 0.1259], ["O", 0.1034, 0.0926, 0.7341], ["O", 0.1738, 0.0852, 0.5185], ["O", 0.0612, 0.6541, 0.7876], ["Hf", 0.411, 0.3193, 0.7558], ["O", 0.7688, 0.2218, 0.4051], ["Hf", 0.3366, 0.764, 0.4381], ["Si", 0.523, 0.5019, 0.6118], ["O", 0.3245, 0.1806, 0.8458], ["O", 0.1877, 0.6339, 0.422], ["O", 0.5543, 0.9248, 0.7681], ["O", 0.9247, 0.6131, 0.5], ["O", 0.2352, 0.7768, 0.5998], ["Hf", 0.669, 0.8438, 0.881], ["O", 0.9379, 0.7784, 0.2087], ["O", 0.5058, 0.1774, 0.0093], ["O", 0.641, 0.5748, 0.5556], ["Hf", 0.8496, 0.9237, 0.6365], ["Hf", 0.1208, 0.4854, 0.8053], ["O", 0.3511, 0.9406, 0.4662], ["O", 0.523, 0.351, 0.1598], ["Hf", 0.6383, 0.9741, 0.1381], ["Hf", 0.6775, 0.2898, 0.2439], ["O", 0.3299, 0.998, 0.9822], ["Hf", 0.1927, 0.7397, 0.8927], ["Si", 0.4441, 0.2944, 0.046], ["O", 0.012, 0.1212, 0.3], ["Hf", 0.7699, 0.6875, 0.1553], ["O", 0.6093, 0.9038, 0.4129], ["O", 0.3152, 0.4515, 0.3007], ["Hf", 0.7912, 0.5108, 0.4445], ["O", 0.6342, 0.4368, 0.3408], ["O", 0.0871, 0.5411, 0.2096], ["O", 0.1759, 0.8968, 0.822], ["O", 0.0017, 0.3519, 0.7392], ["O", 0.363, 0.008, 0.6888], ["Hf", 0.453, 0.5925, 0.929], ["Hf", 0.497, 0.5247, 0.2468], ["O", 0.5989, 0.6845, 0.8742], ["Hf", 0.6531, 0.2198, 0.6059], ["O", 0.7055, 0.0405, 0.5951], ["Hf", 0.6297, 0.7373, 0.4621], ["O", 0.4522, 0.3857, 0.9308], ["Hf", 0.2231, 0.4394, 0.1387], ["Hf", 0.1032, 0.7091, 0.249], ["O", 0.7408, 0.6573, 0.3366], ["Hf", 0.3149, 0.8704, 0.1119], ["Hf", 0.067, 0.6867, 0.5845], ["Hf", 0.5146, 0.9502, 0.5928], ["O", 0.5335, 0.1179, 0.4911], ["O", 0.0854, 0.4385, 0.9923], ["O", 0.0743, 0.821, 0.3945], ["O", 0.3722, 0.54, 0.0966], ["Hf", 0.9813, 0.9364, 0.299], ["O", 0.7412, 0.7979, 0.5915], ["O", 0.1552, 0.9692, 0.1946], ["Hf", 0.4742, 0.0631, 0.8689], ["O", 0.1389, 0.5277, 0.6201], ["O", 0.3119, 0.1601, 0.2904], ["O", 0.0821, 0.3151, 0.2149], ["O", 0.402, 0.5167, 0.5321], ["Hf", 0.7247, 0.0436, 0.3955], ["O", 0.0927, 0.1328, 0.0198], ["O", 0.1473, 0.7574, 0.0647], ["O", 0.4776, 0.907, 0.1777], ["O", 0.3291, 0.2536, 0.5772], ["O", 0.5366, 0.1851, 0.744], ["O", 0.3702, 0.7595, 0.9686], ["O", 0.8612, 0.5653, 0.0815], ["Si", 0.8892, 0.3014, 0.6616], ["O", 0.6207, 0.999, 0.9643], ["O", 0.9586, 0.2136, 0.5651], ["O", 0.713, 0.8239, 0.0642], ["O", 0.2971, 0.2852, 0.0894], ["O", 0.017, 0.8559, 0.6311]]}, "run_times": ["r²SCAN and HSE06 on the channel's crystal in our DFT code (8 atoms): 28 s on 16 vCPUs (AMD EPYC).", "melt, quench and vibrations of the glass with PET-MAD, 6 runs (99 atoms): 1,576 to 2,757 s each on 4 vCPUs (AMD EPYC).", "r²SCAN relaxation of the glass in our DFT code, 6 runs (99 atoms): 158 to 299 s each on 16 vCPUs (AMD EPYC, Intel Xeon).", "levels of the glass in our DFT code, once with HSE06 and twice with dielectric-dependent PBE0, 6 runs (99 atoms): 419 to 753 s each on 16 vCPUs (AMD EPYC, Intel Xeon).", "melt and quench of the insulator on the channel with PET-MAD, 10 runs (241 atoms): 789 to 1,068 s each on 16 vCPUs (AMD EPYC, Intel Xeon).", "r²SCAN relaxation of the stack in our DFT code, 10 runs (241 atoms): 368 to 852 s each on 16 vCPUs (AMD EPYC, Intel Xeon)."]}